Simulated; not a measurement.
{"formula": "HfSe2", "space_group": "P-3m1", "property": "point defect", "of": {"defect": "interstitial H"}, "method": {"name": "r²SCAN+rVV10 supercell at one k-point, searched from several starting structures in PBEsol, corrected for its size, and set against HSE06's band edges, with the energies of the states that are stable or nearly so from a larger supercell of 108 atoms", "program": "VASP 6.6.1, with our DFT code for the band edges and the permittivity, and pydefect 0.10.1 for the correction", "known_error": "Hydrogen's levels were 0.07 eV from measured ones on average in eight semiconductors; formation energies were 0.5 eV off for Schottky and Frenkel pairs, nearly all in halides, and a like calculation of neutral oxygen vacancies was 0.8 eV off; those tests had no larger supercell."}, "notes": ["Charges from +1 to −1 were calculated, in a supercell of 54 atoms whose images lie 11.3 Å apart. There, at one mean-value k-point, away from Γ, VASP relaxed twelve defect structures with PBEsol, and then, with r²SCAN+rVV10, the best at each charge that the defect held. A relaxation stops, often at its first step in the second functional, once it is predicted to gain under 4 meV more in the first or 8 meV in the second, and that gain is counted. One that runs out of steps may have up to 50 meV left. The size correction (after Kumagai and Oba) uses a static permittivity of 6 to 44 by axis.", "H₂ is taken as no richer than at 1000 K and 1 bar, and all else is at 0 K.", "Only the nearest neighbours are listed, so longer bonds may be left out.", "The remaining notes are on the crystal's structure and ground state.", "With spin–orbit coupling a gap in r²SCAN+rVV10 is usually too narrow, so it needn't be nearer the real one than the gap without."], "caution": "The crystal's structure or ground state is in some doubt; see the notes after the results.", "structure": {"cell": {"a": 3.752, "c": 6.207}, "sites": [["Hf", "1a", 0, 0, 0], ["Se", "2d", "1/3", "2/3", 0.2511]], "relaxed_in": "r²SCAN+rVV10", "starting_structure": "a calculated one from the Materials Project"}, "values": {"host_band_gap_eV": 1.16, "stable_charges": [1, -1], "transition_levels": [{"charges": "+1/-1", "above_valence_band_eV": 0.76, "below_conduction_band_eV": 0.39}], "formation_energy_with_fermi_level_at_valence_band_top_eV": {"+1": 0.9, "-1": 2.42}, "formation_energy_with_fermi_level_in_mid_gap_eV": 1.47, "growth_for_these_energies": {"favours_the_defect": "most", "chemical_potentials_from_elements_at_0_K_eV": {"H": -0.71}, "in_equilibrium_with": ["H₂ gas at 1000 K and 1 bar"]}}, "ground_state": {"method": "r²SCAN+rVV10", "program": "our DFT code", "energy_above_hull_meV_per_atom": 0, "magnetic_order": "none"}, "notes_on_the_results": {"notes": ["Aligned by the mean electrostatic potential, HSE06's valence-band top lies 0.17 eV below r²SCAN+rVV10's, and its conduction-band bottom 0.18 eV above r²SCAN+rVV10's, whose gap is 0.81 eV with the supercell's settings. These values leave out spin–orbit coupling, which narrows the ground state's gap by 0.18 eV. Unless it is said below, a deep level stays put while those edges move, so its depth changes by that edge's shift.", "With r²SCAN+rVV10, VASP also relaxed the states that are stable or nearly so in a larger supercell, of 108 atoms whose images lie 14.4 Å apart, and corrected them likewise. That changed their energies by +0.01 eV at +1, 0.00 eV at 0 and −0.08 eV at −1. The results include those changes, while the structures and any other state's energy are the first cell's. Counting from the valence-band top, the first cell alone gave (+1/−1) at 0.81 eV.", "The level (+1/−1) takes more than one electron at once (negative U), and there the charge 0 lies 0.38 eV higher by a hydrogen-like estimate.", "At a charge of +1, it has 1 Se at 1.48 Å. At a charge of −1, it has 3 Hf at 2.06 Å and 3 Se at 2.45 to 2.50 Å.", "The remaining notes are on the crystal's structure and ground state.", "At its size, the gap in r²SCAN+rVV10 is typically 20 to 40% too narrow, by our tests, and can be under half the real one."]}, "run_times": {"this_property": ["Our DFT code, r²SCAN single point, 2 runs (3 atoms): 5 s (144 k-points) and 8 s (600 k-points) on 4 vCPUs (AMD EPYC).", "Our DFT code, r²SCAN single point with band energies, 4 runs (3 atoms): from 5 s (320 k-points, bands at 15 k-points) to 7 s (320 k-points, bands at 207 k-points) on 4 vCPUs (AMD EPYC), summing to 23 s.", "Our DFT code, HSE06 single point with band energies (3 atoms, 243 k-points, bands at 4 k-points): 40 s on 16 vCPUs (AMD EPYC).", "Our DFT code, r²SCAN DFPT Γ-point phonons, permittivity and Born charges with their ground state (3 atoms, 243 k-points, 1,125-point k-mesh for the density and further k-points of its own for the field's response): 58 s on 4 vCPUs (AMD EPYC).", "pydefect, finite-size charge corrections, 14 runs: 2 to 4 s each on 4 vCPUs, summing to 34 s.", "Its runs, timed or not, include those on the perfect crystal, and any on an element, but not those behind its hull of competing phases."]}}